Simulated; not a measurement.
{"formula": "Ca6Ag2P", "space_group": "P2_1/c", "property": "relaxed structure and formation energy", "method": {"name": "r²SCAN", "program": "dft", "known_error": "On alloys and other crystals with few anions or none in our tests, it missed measured formation enthalpies by 0.05 eV per atom and volumes by 1.5% on average. Its competing phases and elements may have used any of our builds. Put on one zero, their energies agreed within 0.13 meV per atom in nine of ten, but about one magnetic run in fifty ended in another state."}, "notes": ["A learned potential took the relaxation's first steps, and DFT finished it. No distortion of lower symmetry was looked for, except any that an order of spins or orbitals brings, so the crystal may be unstable against one.", "The hull is built from a list of measured and predicted phases of these elements, in the same method. Most of those were relaxed by a learned potential and then loosely by DFT, which in a few left the potential's cell as it was.", "In our tests the cohesive energies of 22 transition metals missed by 0.4 eV per atom on average, and a compound carries its elements' errors in proportion.", "The states at the Fermi level are averaged over about 0.1 eV.", "A label such as Ca1 counts that element's sites, in the structure's order.", "The formation energy is relative to fcc Ca, fcc Ag and black P (measured enthalpies usually start from red P or else from white P, which lies higher).", "Our list of phases has no other structure of this formula, so none was compared."], "structure": {"cell": {"a": 7.064, "b": 7.95, "c": 12.575, "beta": 124.46}, "sites": [["Ca", "4e", 0.0981, 0.1881, 0.4371], ["Ca", "4e", 0.267, 0.676, 0.4382], ["Ca", "4e", 0.3867, 0.037, 0.2498], ["Ag", "4e", 0.2051, 0.109, 0.7516], ["P", "2a", 0, 0, 0]], "relaxed_in": "r²SCAN", "before_relaxation": {"source": "a calculated one from the Alexandria database", "space_group": "P2_1/c", "cell": {"a": 7.018, "b": 8.036, "c": 12.456, "beta": 124.27}, "sites": [["Ca", "4e", 0.0967, 0.1875, 0.4393], ["Ca", "4e", 0.2727, 0.6756, 0.4394], ["Ca", "4e", 0.3869, 0.0346, 0.2527], ["Ag", "4e", 0.2012, 0.1117, 0.7501], ["P", "2a", 0, 0, 0]]}}, "values": {"formation_energy_eV_per_atom": -0.461, "energy_above_hull_meV_per_atom": 69, "cohesive_energy_eV_per_atom": 2.86, "band_gap_eV": 0.0, "states_at_fermi_level_per_eV_per_atom": 0.47, "unenhanced_sommerfeld_coefficient_mJ_per_K2_per_mol_of_atoms": 1.11, "density_g_per_cm3": 2.78, "volume_Å3_per_atom": 32.35, "magnetic_order": "none", "dimensions_of_bonding": 3, "is_polar": false, "nearest_neighbours_Å": {"Ca–P": 2.78, "Ca–Ag": 3.1}, "neighbours": {"Ca1": "1 P at 2.81 Å and 3 Ag (1 at 3.17, 1 at 3.26 and 1 at 3.64 Å)", "Ca2": "1 P at 2.79 Å and 3 Ag (1 at 3.11, 1 at 3.28 and 1 at 3.60 Å)", "Ca3": "1 P at 2.78 Å and 2 Ag at 3.10 and 3.12 Å", "Ag": "8 Ca at 3.10 to 3.64 Å", "P": "6 Ca (2 at 2.78, 2 at 2.79 and 2 at 2.81 Å) [PCa₆ octahedron]"}, "shortest_distances_of_other_pairs_Å": {"Ca–Ca": 3.85}, "lowest_mixture_of_other_formulas": [{"formula": "Ca5Ag3", "space_group": "I4/mcm", "share_of_atoms": 0.37, "formation_energy_eV_per_atom": -0.257, "structure_is_from": "the Materials Project"}, {"formula": "Ca3Ag", "space_group": "Pnma", "share_of_atoms": 0.333, "formation_energy_eV_per_atom": -0.178, "structure_is_by_analogy": true}, {"formula": "Ca5P3", "space_group": "P6_3/mcm", "share_of_atoms": 0.296, "formation_energy_eV_per_atom": -1.267, "structure_is_by_analogy": true}], "energy_above_that_mixture_meV_per_atom": 69}, "notes_on_the_results": {"notes": ["No moments survive from a start with parallel spins."]}, "run_times": {"relaxation_and_ground_state": ["The learned potential PET-MAD, first guess at the structure, which DFT may not use (18 atoms): 15 s on 4 vCPUs (AMD EPYC).", "r²SCAN single point, 4 runs (18 atoms): from 10 s (60 k-points, light settings) to 52 s (24 k-points, spin-polarised) on 16 vCPUs, summing to 1.7 min.", "r²SCAN relaxation (18 atoms, 72 k-points, 5 steps): 20 s on 16 vCPUs (AMD EPYC).", "r²SCAN single point with band energies (18 atoms, 90 k-points, bands at 149 k-points): 23 s on 16 vCPUs (AMD EPYC).", "Together these used 40 vCPU-minutes."]}}